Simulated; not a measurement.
{"formula": "Al4Sb3As", "space_group": "P-43m", "property": "point defect", "of": {"defect": "Co on Al's site"}, "method": {"name": "r²SCAN+rVV10 supercell at one k-point, searched from several starting structures in PBEsol, corrected for its size, and set against HSE06's band edges", "program": "VASP 6.6.1, with our DFT code for the band edges and the permittivity, and pydefect 0.10.1 for the correction", "known_error": "Twenty-nine levels of Ti to Cu, nearly all in tetrahedral semiconductors, were 0.2 eV from measured ones on average, but both in gaps of over 3.5 eV were 0.8 too high; formation energies were 0.5 eV off for Schottky and Frenkel pairs, nearly all in halides, and a like calculation of neutral oxygen vacancies was 0.8 eV off."}, "notes": ["Charges from +4 to −4 were calculated, in a supercell of 48 atoms whose images lie 10.5 Å apart. There, at one mean-value k-point, away from Γ, VASP relaxed 50 defect structures with PBEsol, and then, with r²SCAN+rVV10, the best at each charge that the defect held. A relaxation stops, often at its first step in the second functional, once it is predicted to gain under 4 meV more in the first or 8 meV in the second, and that gain is counted. One that runs out of steps may have up to 50 meV left. The size correction (after Kumagai and Oba) uses a static permittivity of 11.3.", "Where Co has a partly filled d or f shell, its levels are less sure, since r²SCAN misplaces such a shell.", "An electron that might trap itself beside it wasn't sought. Only the nearest neighbours are listed, so longer bonds may be left out.", "The remaining notes are on the crystal's structure and ground state.", "Without spin–orbit coupling, a narrow gap in r²SCAN+rVV10 of a compound of Sb, Te, Hg or Tl can be too wide as well as too narrow.", "With spin–orbit coupling a gap in r²SCAN+rVV10 is usually too narrow, so it needn't be nearer the real one than the gap without."], "caution": "Some of these results are doubtful; see the notes after them.", "structure": {"cell": {"a": 6.035}, "sites": [["Al", "4e", 0.2402, 0.2402, 0.2402], ["Sb", "3c", 0, 0.5, 0.5], ["As", "1a", 0, 0, 0]], "relaxed_in": "r²SCAN+rVV10", "starting_structure": "an ordered model of a disordered alloy, made by putting other elements into a structure from the Materials Project or the Crystallography Open Database and relaxing it with the learned potential PET-OMat"}, "values": {"host_band_gap_eV": 1.42, "stable_charges": [0, -1], "transition_levels": [{"charges": "0/-1", "above_valence_band_eV": 0.3, "below_conduction_band_eV": 1.12}], "formation_energy_with_fermi_level_at_valence_band_top_eV": {"+1": 2.37, "0": 2.25, "-1": 2.55, "-2": 4.08}, "formation_energy_with_fermi_level_in_mid_gap_eV": 1.84, "growth_for_these_energies": {"favours_the_defect": "most", "chemical_potentials_from_elements_at_0_K_eV": {"Co": -0.6, "Al": -0.47}, "in_equilibrium_with": ["the phases into which the crystal would decompose, in its place", "solid AlAs from the Materials Project", "solid CoAl from the Materials Project", "solid CoSb₃ from the Materials Project"]}, "unpaired_electrons": {"0": 2, "-1": 3}}, "ground_state": {"method": "r²SCAN+rVV10", "program": "our DFT code", "energy_above_hull_meV_per_atom": 25, "magnetic_order": "none"}, "notes_on_the_results": {"notes": ["Aligned by the mean electrostatic potential, HSE06's valence-band top lies 0.21 eV below r²SCAN+rVV10's, and its conduction-band bottom 0.08 eV above r²SCAN+rVV10's, whose gap is 1.13 eV with the supercell's settings. These values leave out spin–orbit coupling, which narrows the ground state's gap by 0.18 eV. Unless it is said below, a deep level stays put while those edges move, so its depth changes by that edge's shift.", "With r²SCAN+rVV10, VASP also ran the states that are stable or nearly so in a larger supercell, of 96 atoms whose images lie 14.8 Å apart, but at a charge of 0, a carrier that was held in the first cell didn't stay localised there. So they all keep the first cell's energies, of which that state's is less sure than usual.", "No positive state was found to be stable in the gap (though the crossing (+1/0) lies only 0.12 eV inside the valence band).", "At a charge of 0, with two unpaired electrons and 87% of the atoms' spin on one Co, it has 1 As at 2.38 Å and 3 Sb at 2.54 Å, where Al had 1 As at 2.51 Å and 3 Sb at 2.65 Å. At a charge of −1, with three unpaired electrons and 91% of the atoms' spin on one Co, it has 1 As at 2.40 Å and 3 Sb at 2.56 Å, where Al had 1 As at 2.51 Å and 3 Sb at 2.65 Å.", "These energies put the crystal 25 meV per atom above its competing phases of other formulas, which is within the functional's error, so it is taken as level with them, which narrows the chemical potentials' range or fixes them.", "The following capture's numbers are only for information, and aren't settled, since a carrier didn't stay localised in the larger supercell. At a charge of 0 the defect can capture an electron from the conduction-band bottom, which frees 1.12 eV. The atoms then move, by 2.6 amu^½ Å in mass-weighted distance, and give 0.17 eV to phonons, so the emission peaks at 0.95 eV. Of that relaxation, 0.03 eV is the correction for the cell's size, mostly for the ions' polarisation beyond it. The motion and its forces are only those within the cell. By the forces that set off that motion, the phonons' mean energy is 27 meV, and so the Huang–Rhys factor is 6.3. That makes the band 0.16 eV wide at half its height in the cold, and 0.23 eV at 300 K. The two states' parabolas cross 1.4 eV up, which is the classical barrier to capture without light. Any error in HSE06's gap passes into these energies.", "These numbers aren't settled, and are only for information. With the Fermi level at the valence-band top, the formation energy came out at 2.93 eV at a charge of +2.", "With the Fermi level at the valence-band top, the formation energy is 4.95 eV at a charge of +4, 3.90 eV at +3 and 9.79 eV at −4. By these runs those charges are never stable, and in a larger cell the defect may not keep them."]}, "run_times": {"this_property": ["Our DFT code, r²SCAN single point, 2 runs (8 atoms): 6 s (54 k-points) and 7 s (256 k-points) on 4 vCPUs (AMD EPYC).", "Our DFT code, r²SCAN single point with band energies, 3 runs (8 atoms): from 5 s (54 k-points, bands at 4 k-points) to 6 s (5×5×5 k-mesh, bands at 4 k-points) on 4 vCPUs (AMD EPYC), summing to 17 s.", "Our DFT code, HSE06 single point with band energies (8 atoms, 5×5×5 k-mesh, bands at 1 k-point): 32 s on 16 vCPUs (AMD EPYC).", "Our DFT code, r²SCAN DFPT Γ-point phonons, permittivity and Born charges with their ground state (8 atoms, 5×5×5 k-mesh, 5×5×5 k-mesh for the density and further k-points of its own for the field's response): 25 s on 16 vCPUs (AMD EPYC).", "pydefect, finite-size charge corrections, 67 runs: 2 to 3 s each on 4 vCPUs, summing to 2.3 min.", "Its runs, timed or not, include those on the perfect crystal, and any on an element, but not those behind its hull of competing phases."]}}